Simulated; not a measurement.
{"formula": "Li6NBr3", "space_group": "Ibca", "property": "band gap", "method": {"name": "HSE06, without phonons or spin–orbit coupling, but for the values that name the coupling", "program": "dft", "known_error": "In our tests on 150 semiconductors to which it gave 1 to 4 eV, HSE06 missed the measured gap by 0.3 eV on average, and was up to about 1 eV too narrow in ionic ones."}, "structure": {"cell": {"a": 11.409, "b": 11.508, "c": 22.569}, "sites": [["Li", "16f", 0.0649, 0.1058, 0.0578], ["Li", "16f", 0.1066, 0.1114, 0.4646], ["Li", "16f", 0.1123, 0.0667, 0.9465], ["Li", "16f", 0.1358, 0.142, 0.2191], ["Li", "16f", 0.1462, 0.1792, 0.8067], ["Li", "16f", 0.1839, 0.1442, 0.6934], ["N", "8a", 0, 0, 0], ["N", "8b", 0.25, 0.25, 0.25], ["Br", "8c", 0.4713, 0, 0.25], ["Br", "8d", 0.25, 0.2306, 0], ["Br", "8e", 0, 0.25, 0.1368], ["Br", "8e", 0, 0.25, 0.3857], ["Br", "16f", 0.231, 0.0102, 0.127]], "relaxed_in": "r²SCAN", "starting_structure": "a calculated one from the Materials Project"}, "values": {"band_gap_eV": 3.49, "gap_type": "direct", "valence_top_at": "Γ", "conduction_bottom_at": "Γ", "least_direct_gap_eV": 3.49, "band_gap_with_spin_orbit_eV": 3.48}, "ground_state": {"method": "r²SCAN", "program": "dft", "energy_above_hull_meV_per_atom": 8, "band_gap_eV": 2.9, "magnetic_order": "none"}, "notes_on_the_results": {"notes": ["The gap with spin–orbit coupling is HSE06's, less the 0.01 eV that the coupling takes from the gap in r²SCAN on this structure."]}, "run_times": {"this_property": ["HSE06 single point with band energies (80 atoms, 4 k-points, bands at 3 k-points): 45 s on 32 vCPUs (AMD EPYC).", "r²SCAN+SOC single point with band energies (80 atoms, 9 k-points, with a search for the band edges over many further k-points): 55 s on 16 vCPUs (AMD EPYC).", "Together these used 39 vCPU-minutes.", "Of these, the runs added for a study of the band edges with spin–orbit coupling (methods run: r²SCAN+SOC) used 15 vCPU-minutes.", "A calculation may also rest on runs that weren't added for it."]}}